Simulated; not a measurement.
{"fragment": "CH3N(CH2)CH2", "formula": "C3H7N", "face": "Pt(111)", "about": "Part of a network of reactions for the thermal atomic layer deposition of Pt on itself. The slab was cut from the crystal at rev-vdW-DF2's lattice (a = 3.954 Å), and is 6.8 Å thick, with its lowest 50% of atoms held. In rev-vdW-DF2's tests of this slab with Cl, CO and an adatom, a finer k-mesh than the energies' moved an energy of adsorption by up to 0.02 eV (1.5%), a wider cell (where the site was the same) by 0.03 eV (1.7%), and more held layers by 0.04 eV (2.7%), where the percentages are of those energies' mean size.", "method": "Plane-wave PAW DFT. rev-vdW-DF2 made the structures and vibrations, from starts that learned potentials proposed, and r²SCAN+rVV10, optB88-vdW and RPBE are single points on those structures. optB88-vdW is close kin to rev-vdW-DF2, so their agreement shows little, and RPBE has no dispersion, so it binds large fragments too weakly. A star marks what is adsorbed. Each fragment is alone in its cell on a clean face, where a film that grows is crowded and rough. Energies are electronic, with no zero-point energy unless they say so. The slab is Pt76, with its lowest 38 atoms held, in a cell of 1.29 nm² by 25 Å, with a dipole correction. Its k-mesh is 2×2 shifted for structures and 3×3 shifted for energies, which are extrapolated from a Gaussian smearing of 0.2 eV. Each energy had a search for lower electronic states. rev-vdW-DF2's also tested for a magnet, and the other methods have spin only where it found one. Free molecules and solids were relaxed in rev-vdW-DF2 too, in cells and meshes of their own, and each method has one cutoff for them and the slab. Atoms count as bonded within 1.22 times the sum of their covalent radii plus 0.1 Å, and hollows of different stacking aren't told apart. Wavenumbers are with the slab held still, so by the reduced mass the stretch of a bond to one of its atoms is too low, by up to about half where that atom is much the lighter.", "search": "The learned potential PET-MAD relaxed 112 starts, which were made by docking it at random sites. It then tried 64 changes to the lowest. Another learned potential relaxed 144 more starts. DFT relaxed 2 of the proposed structures.", "known_errors": ["Against 9 binding energies of H, O and small molecules on Ru, Rh and Ir, derived from measurements, the mean absolute error was 0.33 eV (29% of the mean size) in rev-vdW-DF2, 0.49 (43%) in r²SCAN+rVV10, 0.33 (29%) in optB88-vdW and 0.29 (25%) in RPBE. In rev-vdW-DF2, all of them were too strong. RPBE's error is mostly that of NH₃ and two alkanes, which it binds too weakly or not at all. In rev-vdW-DF2, 7 differences between them of over 0.2 eV (0.61 on average) were 25% off, and 100% had the right sign. So rev-vdW-DF2 missed our pass mark (0.2 eV and 25%, with differences under 50% off and 85% right in sign). Trends between faces are barely tested. No measured case had a halogen, a precursor or a large ligand, or was on Mo or a compound.", "A random 75 early fragments were searched again, about three times as hard and from another seed. In rev-vdW-DF2 that found a state over 0.1 eV lower (3% of a mean formation energy) in 6 of them, by at most 0.8 eV. The larger ones among them had had about 50 to 65 starts on PET-MAD, where later ones have 112."], "formation_energy_eV": {"reaction": "3 CH4(g) + NH3(g) → CH3N(CH2)CH2* + 4 H2(g)", "rev-vdW-DF2": 1.81, "r²SCAN+rVV10": 1.88, "optB88-vdW": 1.83, "RPBE": 3.63, "range": "1.82 eV, 80% of their mean size (0.07 eV without RPBE)", "signs": "agree"}, "in_rev-vdW-DF2": {"bonded": "C to 1 Pt (×2); N to 1 Pt", "bonds_to_the_slab_Å": {"C1–Pt(s)": [2.06], "N4–Pt(s)": [2.18], "C5–Pt(s)": [2.06]}, "own_bonds_Å": {"C1–N4": 1.48, "N4–C5": 1.48, "N4–C8": 1.48}, "bader_charge_e": 0.13, "bader_charges_e": {"C1": 0.22, "N4": -0.89, "C5": 0.22, "C8": 0.29}, "work_function_eV": {"clean": 5.95, "with_it": 4.88}, "d_band_centre_of_the_bonded_atoms_when_clean_eV": -2.18, "largest_move_of_a_slab_atom_Å": 0.14, "wavenumbers_cm-1": "136 148 149 233 270 365 370 484 586 627 719 756 790 927 1015 1087 1089 1093 1148 1223 1229 1386 1392 1429 1431 1434 2928 2933 2938 3021 3023 3027 3051", "poses_and_their_eV_above_it_on_the_structures_mesh": [["C to 1 Pt (×2); N to 1 Pt", 0.0], ["C to 1 Pt (×2)", 0.05]], "structure_Å": "C1 0.00 0.00 2.06; H2 -0.91 0.05 2.68; H3 0.68 -0.79 2.40; N4 0.71 1.30 2.08; C5 -0.28 2.40 2.06; H6 0.20 3.32 2.40; H7 -1.15 2.14 2.68; C8 1.71 1.42 3.17; H9 1.20 1.36 4.14; H10 2.44 0.60 3.07; H11 2.23 2.38 3.07; Pt(s) -0.58 -0.32 0.11; Pt(s) 1.64 1.41 0.11; Pt(s) -0.92 2.58 0.11"}, "run_times": ["a search for a fragment's poses with the learned potential PET-MAD (87 atoms): 430 s on 16 vCPUs (AMD EPYC).", "relaxations with a learned potential, and not DFT (87 atoms): 11 s on one shared H100.", "rev-vdW-DF2 relaxation of a slab, 3 runs (76 to 87 atoms): 85 to 170 s each on 16 vCPUs (AMD EPYC, Intel Xeon).", "rev-vdW-DF2 single point on a slab, with a search for lower electronic states, 4 runs (76 to 87 atoms): 26 to 669 s each on 16 vCPUs (AMD EPYC).", "r²SCAN+rVV10 single point on a slab, with a search for lower electronic states, 2 runs (76 to 87 atoms): 201 to 652 s each on 16 vCPUs (AMD EPYC, Intel Xeon).", "optB88-vdW single point on a slab, with a search for lower electronic states, 2 runs (76 to 87 atoms): 106 to 125 s each on 16 vCPUs (AMD EPYC).", "RPBE single point on a slab, with a search for lower electronic states, 2 runs (76 to 87 atoms): 88 to 89 s each on 16 vCPUs (Intel Xeon).", "rev-vdW-DF2 force constants of an adsorbate by finite differences in the DFT code, 2 runs (87 atoms): 928 to 1,565 s each on 16 vCPUs (Intel Xeon)."]}